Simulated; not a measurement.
{"formula": "Tl2ZnGeCl6", "space_group": "R-3", "property": "Bader charges", "method": {"name": "r²SCAN+rVV10, with Bader's analysis of the density", "program": "our DFT code", "known_error": "In our tests on over 100 crystals, our DFT code's and VASP's mean charges of an element differed by 0.01 e in the median, and by about 0.3 e at most, in perchlorates, where our DFT code's match a calculation with all the electrons."}, "notes": ["A Bader charge is not an oxidation state: in a salt it's usually smaller, and in an alloy it also counts how the atoms share the space.", "Our own script averages the atoms' charges, and gives any maximum of the density on a bond between two like atoms of a non-metal or metalloid to those atoms.", "The values leave out spin–orbit coupling.", "The remaining notes are on the crystal's structure and ground state.", "Without spin–orbit coupling, the gap in r²SCAN+rVV10 of a halide of Tl or Pb is typically about 10% too narrow."], "values": {"mean_charges_e": {"Tl": 0.79, "Zn": 1.23, "Ge": 1.22, "Cl": -0.67}, "mean_basin_volumes_Å3": {"Tl": 30.8, "Zn": 10.2, "Ge": 15.2, "Cl": 27.4}}, "structure": {"cell": {"a": 7.131, "c": 17.129}, "sites": [["Tl", "6c", 0, 0, 0.2485], ["Zn", "3a", 0, 0, 0], ["Ge", "3b", 0, 0, 0.5], ["Cl", "18f", 0.013, 0.4598, 0.748]], "relaxed_in": "r²SCAN+rVV10", "starting_structure": "a calculated one from the Alexandria database"}, "ground_state": {"method": "r²SCAN+rVV10", "program": "our DFT code", "energy_above_hull_meV_per_atom": 45, "magnetic_order": "none"}, "notes_on_the_results": {"notes": ["The remaining notes are on the crystal's structure and ground state.", "The crystal's relaxation began in space group R3 with 10 atoms in the primitive cell, and ended within 0.03 Å of the higher symmetry of space group R-3."]}, "run_times": {"this_property": ["Our DFT code, r²SCAN+rVV10 single point with Bader charges (10 atoms, 162 k-points): 87 s on 4 vCPUs (Intel Xeon)."]}}